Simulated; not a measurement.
{"formula": "CaMg2BiP", "space_group": "P3m1", "property": "electric field gradients and quadrupole couplings", "method": {"name": "r²SCAN+rVV10", "program": "dft", "known_error": "In our tests on 74 crystals, 83 quadrupole couplings of various elements lay typically 10% from the measured ones, and within 25% four times in five, though small ones can be far off."}, "notes": ["The gradients are for atoms at rest. Vzz is the tensor's principal value of largest size. A coupling is the size of eQVzz/h, for the isotope's tabulated quadrupole moment Q (Stone, IAEA, INDC(NDS)-0833, 2021, and for Bi arXiv:2503.19488). A site's number counts its element's sites in the structure's order. The gradients are calculated with harder PAW data than usual, which can change the gradients at elements other than Bi by about a tenth.", "Spin–orbit coupling is left out, which can move the gradients at and beside Bi. In our tests it moved some heavy elements' by next to nothing, and Bi's in Bi₂Se₃ by over half.", "The remaining notes are on the crystal's structure and ground state.", "Without spin–orbit coupling, the gap in r²SCAN+rVV10 of a compound of Pb, Bi or Po can be far wider than the real one, as it is in PbTe and Bi₂Te₃.", "With spin–orbit coupling a gap in r²SCAN+rVV10 is usually too narrow, so it needn't be nearer the real one than the gap without."], "values": {"sites": {"Ca": {"Vzz_1e21_V_per_m2": 0.03, "asymmetry": 0.0, "isotope": "43Ca", "quadrupole_coupling_size_MHz": 0.03, "highest_NQR_line_MHz": 0.006}, "Mg1": {"Vzz_1e21_V_per_m2": 0.45, "asymmetry": 0.0, "isotope": "25Mg", "quadrupole_coupling_size_MHz": 2.18, "highest_NQR_line_MHz": 0.655}, "Mg2": {"Vzz_1e21_V_per_m2": -0.43, "asymmetry": 0.0, "isotope": "25Mg", "quadrupole_coupling_size_MHz": 2.08, "highest_NQR_line_MHz": 0.624}, "Bi": {"Vzz_1e21_V_per_m2": 22.6, "asymmetry": 0.0, "Vzz_axis": "along c (towards a neighbouring Mg)", "isotope": "209Bi", "quadrupole_coupling_size_MHz": 230, "highest_NQR_line_MHz": 38.4}, "P": {"Vzz_1e21_V_per_m2": -1.64, "asymmetry": 0.0}}}, "structure": {"cell": {"a": 4.475, "c": 7.311}, "sites": [["Ca", "1a", 0, 0, 0], ["Mg", "1b", "1/3", "2/3", 0.3309], ["Mg", "1c", "2/3", "1/3", 0.5899], ["Bi", "1b", "1/3", "2/3", 0.7403], ["P", "1c", "2/3", "1/3", 0.2336]], "relaxed_in": "r²SCAN+rVV10", "starting_structure": "a calculated one from the Open Quantum Materials Database"}, "ground_state": {"method": "r²SCAN+rVV10", "program": "dft", "energy_above_hull_meV_per_atom": 65, "magnetic_order": "none"}, "notes_on_the_results": {"notes": ["By Löwdin's projections, Bi's p orbital along the axis of Vzz holds 1.55 electrons, and the two across it 1.60 each on average. These counts move charge from anions to cations, so they compare only between sites with like neighbours, and to about 0.03 electron. In our tests an imbalance of under 0.2 electron followed the gradient poorly."]}, "run_times": {"this_property": ["r²SCAN+rVV10 single point with electric field gradients (5 atoms, 375 k-points, 800 eV cutoff): 27 s on 4 vCPUs (AMD EPYC).", "r²SCAN+rVV10 single point (5 atoms, 375 k-points): 12 s on 4 vCPUs (AMD EPYC).", "Together these used 2.6 vCPU-minutes."]}}